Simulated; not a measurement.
{"formula": "SnHPO3", "space_group": "Cc", "property": "second-order optical susceptibility", "method": {"name": "r²SCAN perturbation theory to third order, for the electrons at low frequency with the ions held, on the structure from r²SCAN+rVV10", "program": "The DFT code, with our own scripts for the figures over directions", "known_error": "In our tests on 17 crystals with gaps over 1.5 eV in r²SCAN, a main entry was typically 15% from the one measured with infrared light and at worst 3 times it, in NaNO₂, and small entries were far rougher."}, "notes": ["The response has local fields but no excitons, and keeps r²SCAN's own gap, which is about 3.9 eV on its k-mesh, though a mesh can miss the band edges.", "d is half of χ⁽²⁾, in Voigt's notation with x along a, y along b and z normal to both. Symmetry, and Kleinman's at low frequency, gives the entries that aren't listed, and all change sign in the inverted crystal.", "A powder's d is Kurtz and Perry's root mean square over orientations, which ignores phase matching. The largest d is a size, without its sign.", "Where a cation has a lone pair, as Pb, Bi and Sn can, r²SCAN can greatly overstate the polar distortion, as it did in PbTiO₃ and Sn₂P₂S₆.", "The values leave out spin–orbit coupling.", "The remaining notes are on the crystal's structure and ground state.", "The gap in r²SCAN+rVV10 is typically 20 to 30% too narrow, by our tests."], "structure": {"cell": {"a": 7.053, "b": 12.112, "c": 4.649, "beta": 122.48}, "sites": [["Sn", "4a", 0, 0.1333, 0], ["H", "4a", 0.055, 0.44, 0.5662], ["P", "4a", 0.3983, 0.1381, 0.8413], ["O", "4a", 0.0363, 0.2803, 0.2772], ["O", "4a", 0.2231, 0.0745, 0.5239], ["O", "4a", 0.2953, 0.1937, 0.0248]], "relaxed_in": "r²SCAN+rVV10", "starting_structure": "a measured one from the Crystallography Open Database"}, "values": {"powder_d_pm_per_V": 1.82, "largest_d_with_pump_and_harmonic_polarised_alike_pm_per_V": 2.45, "light_polarised_for_that_d": "at θ = 18° from z and φ = 160° from x", "d_pm_per_V": {"d11": 2.09, "d33": 1.7, "d13": -1.6, "d32": 1.42, "d31": -1.1, "d12": 0.47}, "refractive_indices_for_light_polarised": {"at θ = 32° from z and φ = 0° from x": 1.831, "along b": 1.882, "at θ = 58° from z and φ = 180° from x": 1.892}, "miller_ratio_pm_per_V": 0.118}, "ground_state": {"method": "r²SCAN+rVV10", "program": "dft", "energy_above_hull_meV_per_atom": 6, "magnetic_order": "none"}, "notes_on_the_results": {"notes": ["Miller's ratio is the powder's d over the cube of the mean linear susceptibility. The run bounds its own numerical error at 0.01 pm/V in an entry of d."]}, "run_times": {"this_property": ["r²SCAN DFPT Raman tensors and χ⁽²⁾ with their ground state (12 atoms, 36 k-points, 80-point k-mesh for the density and further k-points of its own for the field's response): 37 s on 16 vCPUs (AMD EPYC)."]}}